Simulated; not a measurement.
{"fragment": "SiH3CH3", "formula": "SiCH6", "covered_by": "F*, 21 in the cell, or 15.4 a nm²", "face": "C54-TiSi₂(111)", "about": "Part of a network of reactions for the thermal atomic layer deposition of TiSi2 on itself. The slab was cut from the crystal at rev-vdW-DF2's lattice (a = 4.805, b = 8.267, c = 8.541 Å), and is 6.9 Å thick, with its lowest 42% of atoms held and Si outermost. In rev-vdW-DF2 it had the lowest surface energy of 26 endings of 9 low-index faces that aren't polar, each in its smallest cell, at chemical potentials midway between those of the film's equilibria with its two neighbouring solids. In rev-vdW-DF2's tests of this slab with Cl, CO and an adatom, a finer k-mesh than the energies' moved an energy of adsorption by up to 0.01 eV (1.1%), a wider cell (where the site was the same) by 0.006 eV (0.5%), and more held layers by 0.04 eV (3.5%), where the percentages are of those energies' mean size. The film is taken to be this form of the crystal, though it may grow in another, or be amorphous.", "method": "Plane-wave PAW DFT in our DFT code. rev-vdW-DF2 made the structures and vibrations, from starts that learned potentials proposed, and r²SCAN+rVV10, optB88-vdW and RPBE are single points on those structures. optB88-vdW is close kin to rev-vdW-DF2, so their agreement shows little. RPBE has no dispersion, so it binds large fragments too weakly, to the slab and to each other. A star marks what is adsorbed. Energies are electronic, with no zero-point energy unless they say so. PET-MAD ran with D3 dispersion. The slab is Ti24Si48, with its lowest 30 atoms held, in a cell of 1.36 nm² by 25 Å, with a dipole correction. Its k-mesh is 2×2 shifted for structures and 3×3 for energies, which are extrapolated from a Gaussian smearing of 0.2 eV. Each energy had a search for lower electronic states. rev-vdW-DF2's also tested for a magnet, and the other methods have spin only where it found one. In a bond or a structure the slab's atoms are marked (s) and the layer's (l), and z is from the slab's highest atom under the layer alone. Atoms count as bonded within 1.22 times the sum of their covalent radii plus 0.1 Å, and hollows of different stacking aren't told apart. Wavenumbers are with the slab held still, so by the reduced mass the stretch of a bond to one of its atoms is too low, by up to about half where that atom is much the lighter. The layer is held still too, so the stretch of a heavy atom's bond to one of its light atoms can be several times too low. The layer's copies are spectators, and whatever the equation names is added to them. Every structure has that same count, which stay whole on the slab but are arranged anew, and its energy is taken against the layer alone, as its own search arranged it, which needn't be the lowest way. What is added can squeeze the spectators into the rest of a small cell, which can cost more than on a wide face at this coverage. Only a metal atom that is added, bare or in a complex, may bond to spectators, and not if one of its ligands is their like. Any other bond to one counts as another species, and so as another step. Whether such a layer would form, or last at a process's temperature, isn't tested here.", "the_layer_alone_in_rev-vdW-DF2": {"copies_by_their_bonds": {"F to 1 Si and 1 Ti": 11, "F to 1 Si": 9, "F to 2 Ti": 1}, "it_rebuilds_the_face": "It moves atoms of the slab by up to about 1.7 Å."}, "known_errors": ["Against 9 binding energies of H, O and small molecules on Ru, Rh and Ir, derived from measurements, the mean absolute error was 0.33 eV (29% of the mean size) in rev-vdW-DF2, 0.49 (43%) in r²SCAN+rVV10, 0.33 (29%) in optB88-vdW and 0.29 (25%) in RPBE. In rev-vdW-DF2, all of them were too strong. RPBE's error is mostly that of NH₃ and two alkanes, which it binds too weakly or not at all. In rev-vdW-DF2, 7 differences between them of over 0.2 eV (0.61 on average) were 25% off, and 100% had the right sign. So rev-vdW-DF2 missed our pass mark (0.2 eV and 25%, with differences under 50% off and 85% right in sign). Trends between faces are barely tested. No measured case had a halogen, a precursor or a large ligand, or was on Mo or a compound.", "That check is of clean faces. Among spectators only two values were checked, water's binding among O on Ru and CO's barrier to burning among O on Rh (with 0.44 of a layer, against the measured 0.5), and the mean absolute error was 0.18 eV (20% of the mean size) in rev-vdW-DF2, 0.33 (37%) in r²SCAN+rVV10, 0.18 (21%) in optB88-vdW and 0.27 (30%) in RPBE. These are too few for a pass.", "A lower arrangement may exist. A fragment that is no step's reactant has seldom had such a start.", "Of 161 random states and tops on covered faces, a search twice as long from another seed found one lower by over 0.1 eV for 29 (18%), by 1.12 eV at most, and only a higher one for 25. It found one for 1 of the 2 that had none.", "In 14 random cases with no spin in the narrower cells, VASP's r²SCAN+rVV10 gave the saddles' heights over their two ends within 0.008 eV of this program's on average (1.0% of their mean size), and 0.04 eV at worst."], "search": "The learned potential PET-MAD relaxed 112 starts, and then 96 changes to the lowest. The starts brought the free molecule down onto the layer or into a hole in it, or took its poses from the clean face, so a lower form may lie behind a barrier. Some were set aside, as one of the slab's atoms left its site (7 starts). Another learned potential relaxed the lowest again. DFT relaxed 4 of the proposed structures.", "reaction": "SiH3CH3(g) → SiH3CH3*", "its_energy_eV": {"covered": {"rev-vdW-DF2": -0.26, "r²SCAN+rVV10": -0.27, "optB88-vdW": -0.38, "RPBE": 0.11, "range": "0.49 eV, 192% of their mean size (0.12 eV without RPBE)", "signs": "differ, but only by RPBE's"}, "clean": {"rev-vdW-DF2": -0.43, "r²SCAN+rVV10": -0.45, "optB88-vdW": -0.43, "RPBE": 0.19}}, "rise_from_the_clean_face_eV": {"rev-vdW-DF2": 0.17, "r²SCAN+rVV10": 0.19, "optB88-vdW": 0.05, "RPBE": -0.08, "range": "0.27 eV, 220% of their mean size (0.14 eV without RPBE)", "signs": "differ, but only by RPBE's"}, "in_rev-vdW-DF2": {"bonded": "it lies clear of the slab", "bonded_on_the_clean_face": "Si to 1 Ti; H to 1 Ti", "bonds_to_the_slab_Å": "none, and the nearest contact is 3.61 Å", "own_bonds_Å": {"C1–H2": 1.1, "C1–H3": 1.1, "C1–H4": 1.1, "C1–Si5": 1.88, "Si5–H6": 1.49, "Si5–H7": 1.49, "Si5–H8": 1.5}, "bader_charge_e": 0.03, "bader_charges_e": {"C1": -0.71, "H2": 0.01, "H3": 0.02, "H4": 0.02, "Si5": 2.67, "H6": -0.66, "H7": -0.67, "H8": -0.66}, "work_function_eV": {"the_layer_alone": 6.4, "with_it": 6.38}, "wavenumbers_cm-1": "30 41 62 67 76 119 221 507 513 684 857 860 913 932 936 1244 1412 1415 2152 2155 2160 2958 3028 3040", "to_the_nearest_spectators_Å": ["H2–F(l) 2.66", "H8–F(l) 2.83", "H2–F(l) 2.86"], "structure_Å": "C1 0.00 0.00 2.92; H2 -0.16 0.40 1.91; H3 -0.96 -0.38 3.29; H4 0.31 0.83 3.57; Si5 1.30 -1.35 2.92; H6 2.61 -0.84 2.43; H7 1.49 -1.90 4.29; H8 0.88 -2.48 2.03; F(l) -0.06 1.86 -0.32; F(l) 1.60 -3.92 -0.30; F(l) -1.68 -0.24 -0.43"}, "notes": ["SiH3CH3* is bound differently on the clean face (Si to 1 Ti; H to 1 Ti), so the two faces' values are of unlike states."], "notes_on_the_results": {"doubts": ["SiH3CH3*, with the layer, moves an atom of the slab by about 2.0 Å, so it doesn't simply lie on the face as that was cut."]}, "run_times": ["a search for a fragment's layers with the learned potential PET-MAD (102 atoms): 4,499 s on 16 vCPUs (AMD EPYC).", "anneals by molecular dynamics, and relaxations with a learned potential, and not DFT (93 atoms): 82 s on one shared H100.", "relaxations with a learned potential, and not DFT, 2 runs (93 to 101 atoms): 1 to 4 s each on one shared H100.", "rev-vdW-DF2 relaxation of a slab in our DFT code, 9 runs (93 to 101 atoms): 50 to 733 s each on 16 vCPUs (AMD EPYC, Intel Xeon).", "rev-vdW-DF2 single point on a slab in our DFT code, with a search for lower electronic states, 6 runs (93 to 101 atoms): 21 to 504 s each on 16 vCPUs (AMD EPYC, Intel Xeon).", "a search for a fragment's poses with the learned potential PET-MAD (80 atoms): 201 s on 16 vCPUs (AMD EPYC).", "a search for a fragment's poses among spectators with the learned potential PET-MAD (101 atoms): 954 s on 16 vCPUs (Intel Xeon).", "r²SCAN+rVV10 single point on a slab in our DFT code, with a search for lower electronic states, 3 runs (93 to 101 atoms): 151 to 376 s each on 16 vCPUs (AMD EPYC, Intel Xeon).", "optB88-vdW single point on a slab in our DFT code, with a search for lower electronic states, 3 runs (93 to 101 atoms): 48 to 94 s each on 16 vCPUs (AMD EPYC, Intel Xeon).", "RPBE single point on a slab in our DFT code, with a search for lower electronic states, 3 runs (93 to 101 atoms): 69 to 108 s each on 16 vCPUs (Intel Xeon).", "rev-vdW-DF2 force constants of an adsorbate by finite differences in our DFT code, 2 runs (101 atoms): 304 to 490 s each on 16 vCPUs (AMD EPYC)."]}